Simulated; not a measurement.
{"material": "amorphous Be₀.₈Sr₀.₂O₁ on 4H-SiC", "family": "amorphous insulators on GaN and silicon carbide", "design": {"channel": "4H-SiC", "host": "Be", "guest": "Sr", "share": 0.2, "nitrogen": 0}, "what": "one periodic stack of amorphous Be₀.₈Sr₀.₂O₁ and 4H-SiC(0001), with two interfaces", "formula": "Be52Sr13C120H24O77Si120", "method": "Quenched from the melt with the learned potential PET-MAD, and partly relaxed in r²SCAN with the channel's inner planes held. The barriers use this stack's line-up, HSE06 edges for the channel, and dielectric-dependent PBE0 edges for the vibrating glass. The channel is two mirrored halves, whose backs are capped with hydrogen and face each other across a gap.", "check_against_measurements": {"summary": "Barriers for holes were compared with 18 photoemission values from three groups, mostly of simple oxides on GaN. A change of insulator within one group's values was 0.63 eV off, against 1.03 eV for predicting no change, but among the metal oxides alone it was hardly better than predicting no change. Barriers for electrons failed the same check (1.6 eV off, no better than no change), and oxynitrides, the interface's own dipole and the other properties are unchecked.", "properties": {"barrier for holes": {"bar": "missed, with an error in a change of 0.63 eV, where 0.5 was allowed and predicting no change gives 1.03", "least_change_taken_as_resolved": "0.65 eV"}}, "failed": {"barrier for electrons": "an error in a change of 1.63 eV, against a bar of 0.50 and 1.60 for predicting no change"}}, "known_limit": "Against 12 measured cases on GaN and SiC, ten of this method's conduction edges were within about 0.8 eV, as often high as low. MgO's was about 3 eV too low, and that of an oxide of Al and Ti 1.5 eV too high. So a change in the barrier for electrons between insulators was no better than predicting none.", "caveats": ["By our own rule, a cell is partly crystallised if its cations' strongest Bragg peak is over half a perfect crystal's. Glassy ones have 0.15 to 0.4 of it, and some lie between.", "The hybrid's gaps of these glasses can miss those of real films by about 2 eV either way. Silica's is 9.9 eV against a measured 8.9 (Afanas'ev and Stesmans, 2000), and MgO's barriers on GaN are 2.3 eV for holes and 0.1 for electrons, against a measured 1.2 and 2.8 (Supardan and colleagues, 2019)."], "quench_ps": 14.1, "partly_crystallised": false, "strongest_bragg_peak_of_the_cations": 0.136, "barriers_ev": {"electrons": 1.801, "holes": 2.247}, "r2scan_gap_at_one_k_point_ev": 3.0, "largest_force_left_ev_angstrom": 0.308, "structure_from_learned_potential": {"lattice_angstrom": [[9.228, 5.328, 0.0], [-9.228, 5.328, 0.0], [0.0, 0.0, 45.748]], "sites_fractional": [["Si", 0.996, 0.5022, 0.6016], ["Si", 0.1678, 0.8357, 0.6026], ["Si", 0.0081, 0.0131, 0.5984], ["Si", 0.1747, 0.3394, 0.5985], ["Si", 0.3351, 0.6648, 0.6003], ["Si", 0.3362, 0.1736, 0.598], ["Si", 0.5025, 0.5043, 0.5976], ["Si", 0.6705, 0.8354, 0.5968], ["Si", 0.5056, 0.0022, 0.5988], ["Si", 0.6625, 0.3327, 0.5975], ["Si", 0.831, 0.6661, 0.5993], ["Si", 0.8337, 0.1674, 0.5988], ["C", 0.1668, 0.6677, 0.5876], ["C", 0.3357, 0.0026, 0.5872], ["C", 0.1721, 0.1736, 0.5836], ["C", 0.3371, 0.5037, 0.5843], ["C", 0.5003, 0.8335, 0.5855], ["C", 0.5013, 0.3379, 0.584], ["C", 0.6687, 0.6682, 0.5845], ["C", 0.8368, 0.0037, 0.5845], ["C", 0.6687, 0.1697, 0.5844], ["C", 0.8322, 0.5009, 0.5857], ["C", 0.0005, 0.8365, 0.5874], ["C", 0.0029, 0.3373, 0.5873], ["Si", 0.1665, 0.6668, 0.5452], ["Si", 0.3332, 0.9999, 0.5448], ["Si", 0.1676, 0.1679, 0.5433], ["Si", 0.3338, 0.5005, 0.5435], ["Si", 0.4993, 0.8331, 0.5441], ["Si", 0.4999, 0.334, 0.5433], ["Si", 0.6671, 0.6667, 0.5434], ["Si", 0.8341, 0.0008, 0.5436], ["Si", 0.6669, 0.1671, 0.5436], ["Si", 0.8335, 0.5003, 0.5441], ["Si", 0.0002, 0.8337, 0.5449], ["Si", 0.0005, 0.3344, 0.5447], ["C", 0.1667, 0.5, 0.5303], ["C", 0.3333, 0.8333, 0.5303], ["C", 0.1667, 1.0, 0.5303], ["C", 0.3333, 0.3333, 0.5303], ["C", 0.5, 0.6667, 0.5303], ["C", 0.5, 0.1667, 0.5303], ["C", 0.6667, 0.5, 0.5303], ["C", 0.8333, 0.8333, 0.5303], ["C", 0.6667, 1.0, 0.5303], ["C", 0.8333, 0.3333, 0.5303], ["C", 0.0, 0.6667, 0.5303], ["C", 0.0, 0.1667, 0.5303], ["Si", 0.1667, 0.5, 0.489], ["Si", 0.3333, 0.8333, 0.489], ["Si", 0.1667, 1.0, 0.489], ["Si", 0.3333, 0.3333, 0.489], ["Si", 0.5, 0.6667, 0.489], ["Si", 0.5, 0.1667, 0.489], ["Si", 0.6667, 0.5, 0.489], ["Si", 0.8333, 0.8333, 0.489], ["Si", 0.6667, 1.0, 0.489], ["Si", 0.8333, 0.3333, 0.489], ["Si", 0.0, 0.6667, 0.489], ["Si", 0.0, 0.1667, 0.489], ["C", 0.1667, 0.6667, 0.4752], ["C", 0.3333, 0.0, 0.4752], ["C", 0.1667, 0.1667, 0.4752], ["C", 0.3333, 0.5, 0.4752], ["C", 0.5, 0.8333, 0.4752], ["C", 0.5, 0.3333, 0.4752], ["C", 0.6667, 0.6667, 0.4752], ["C", 0.8333, 0.0, 0.4752], ["C", 0.6667, 0.1667, 0.4752], ["C", 0.8333, 0.5, 0.4752], ["C", 0.0, 0.8333, 0.4752], ["C", 0.0, 0.3333, 0.4752], ["Si", 0.1667, 0.6667, 0.4339], ["Si", 0.3333, 0.0, 0.4339], ["Si", 0.1667, 0.1667, 0.4339], ["Si", 0.3333, 0.5, 0.4339], ["Si", 0.5, 0.8333, 0.4339], ["Si", 0.5, 0.3333, 0.4339], ["Si", 0.6667, 0.6667, 0.4339], ["Si", 0.8333, 0.0, 0.4339], ["Si", 0.6667, 0.1667, 0.4339], ["Si", 0.8333, 0.5, 0.4339], ["Si", 0.0, 0.8333, 0.4339], ["Si", 0.0, 0.3333, 0.4339], ["C", 1.0, 0.5, 0.4203], ["C", 0.1667, 0.8333, 0.4203], ["C", 0.0, 0.0, 0.4203], ["C", 0.1667, 0.3333, 0.4203], ["C", 0.3333, 0.6667, 0.4203], ["C", 0.3333, 0.1667, 0.4203], ["C", 0.5, 0.5, 0.4203], ["C", 0.6667, 0.8333, 0.4203], ["C", 0.5, 1.0, 0.4203], ["C", 0.6667, 0.3333, 0.4203], ["C", 0.8333, 0.6667, 0.4203], ["C", 0.8333, 0.1667, 0.4203], ["Si", 1.0, 0.5, 0.3789], ["Si", 0.1667, 0.8333, 0.3789], ["Si", 0.0, 0.0, 0.3789], ["Si", 0.1667, 0.3333, 0.3789], ["Si", 0.3333, 0.6667, 0.3789], ["Si", 0.3333, 0.1667, 0.3789], ["Si", 0.5, 0.5, 0.3789], ["Si", 0.6667, 0.8333, 0.3789], ["Si", 0.5, 1.0, 0.3789], ["Si", 0.6667, 0.3333, 0.3789], ["Si", 0.8333, 0.6667, 0.3789], ["Si", 0.8333, 0.1667, 0.3789], ["C", 0.1667, 0.6667, 0.3651], ["C", 0.3333, 0.0, 0.3651], ["C", 0.1667, 0.1667, 0.3651], ["C", 0.3333, 0.5, 0.3651], ["C", 0.5, 0.8333, 0.3651], ["C", 0.5, 0.3333, 0.3651], ["C", 0.6667, 0.6667, 0.3651], ["C", 0.8333, 0.0, 0.3651], ["C", 0.6667, 0.1667, 0.3651], ["C", 0.8333, 0.5, 0.3651], ["C", 0.0, 0.8333, 0.3651], ["C", 0.0, 0.3333, 0.3651], ["H", 0.1667, 0.6667, 0.3417], ["H", 0.3333, 0.0, 0.3417], ["H", 0.1667, 0.1667, 0.3417], ["H", 0.3333, 0.5, 0.3417], ["H", 0.5, 0.8333, 0.3417], ["H", 0.5, 0.3333, 0.3417], ["H", 0.6667, 0.6667, 0.3417], ["H", 0.8333, 0.0, 0.3417], ["H", 0.6667, 0.1667, 0.3417], ["H", 0.8333, 0.5, 0.3417], ["H", 0.0, 0.8333, 0.3417], ["H", 0.0, 0.3333, 0.3417], ["Si", 0.0033, 0.5015, 0.0005], ["Si", 0.1687, 0.8382, 0.0002], ["Si", 0.0017, 0.0003, 0.0016], ["Si", 0.1653, 0.329, 0.9993], ["Si", 0.3376, 0.6698, 0.9964], ["Si", 0.3363, 0.1645, 0.999], ["Si", 0.5047, 0.5016, 0.9995], ["Si", 0.6721, 0.8359, 0.9994], ["Si", 0.5026, 0.0043, 0.9985], ["Si", 0.6719, 0.3393, 0.9997], ["Si", 0.8341, 0.6704, 0.0021], ["Si", 0.839, 0.1704, 0.0008], ["C", 0.1704, 0.6699, 0.0122], ["C", 0.337, 0.0015, 0.0139], ["C", 0.1706, 0.1659, 0.0135], ["C", 0.3342, 0.4997, 0.0116], ["C", 0.5038, 0.8368, 0.0118], ["C", 0.5016, 0.3325, 0.013], ["C", 0.6669, 0.6685, 0.0147], ["C", 0.8363, 0.003, 0.0141], ["C", 0.6707, 0.1708, 0.0126], ["C", 0.8364, 0.5034, 0.0141], ["C", 0.001, 0.8349, 0.0148], ["C", 0.0038, 0.3357, 0.0145], ["Si", 0.1679, 0.6674, 0.0543], ["Si", 0.3342, 0.0003, 0.055], ["Si", 0.1678, 0.1667, 0.055], ["Si", 0.3333, 0.5002, 0.054], ["Si", 0.5003, 0.8337, 0.054], ["Si", 0.4999, 0.3328, 0.0547], ["Si", 0.6662, 0.667, 0.0554], ["Si", 0.8336, 0.0004, 0.0553], ["Si", 0.6671, 0.1674, 0.0546], ["Si", 0.8336, 0.5003, 0.0553], ["Si", 0.0002, 0.8336, 0.0556], ["Si", 0.0009, 0.3338, 0.0553], ["C", 0.1667, 0.5, 0.0687], ["C", 0.3333, 0.8333, 0.0687], ["C", 0.1667, 1.0, 0.0687], ["C", 0.3333, 0.3333, 0.0687], ["C", 0.5, 0.6667, 0.0687], ["C", 0.5, 0.1667, 0.0687], ["C", 0.6667, 0.5, 0.0687], ["C", 0.8333, 0.8333, 0.0687], ["C", 0.6667, 1.0, 0.0687], ["C", 0.8333, 0.3333, 0.0687], ["C", 0.0, 0.6667, 0.0687], ["C", 0.0, 0.1667, 0.0687], ["Si", 0.1667, 0.5, 0.1101], ["Si", 0.3333, 0.8333, 0.1101], ["Si", 0.1667, 1.0, 0.1101], ["Si", 0.3333, 0.3333, 0.1101], ["Si", 0.5, 0.6667, 0.1101], ["Si", 0.5, 0.1667, 0.1101], ["Si", 0.6667, 0.5, 0.1101], ["Si", 0.8333, 0.8333, 0.1101], ["Si", 0.6667, 1.0, 0.1101], ["Si", 0.8333, 0.3333, 0.1101], ["Si", 0.0, 0.6667, 0.1101], ["Si", 0.0, 0.1667, 0.1101], ["C", 0.1667, 0.6667, 0.1239], ["C", 0.3333, 0.0, 0.1239], ["C", 0.1667, 0.1667, 0.1239], ["C", 0.3333, 0.5, 0.1239], ["C", 0.5, 0.8333, 0.1239], ["C", 0.5, 0.3333, 0.1239], ["C", 0.6667, 0.6667, 0.1239], ["C", 0.8333, 0.0, 0.1239], ["C", 0.6667, 0.1667, 0.1239], ["C", 0.8333, 0.5, 0.1239], ["C", 0.0, 0.8333, 0.1239], ["C", 0.0, 0.3333, 0.1239], ["Si", 0.1667, 0.6667, 0.1651], ["Si", 0.3333, 0.0, 0.1651], ["Si", 0.1667, 0.1667, 0.1651], ["Si", 0.3333, 0.5, 0.1651], ["Si", 0.5, 0.8333, 0.1651], ["Si", 0.5, 0.3333, 0.1651], ["Si", 0.6667, 0.6667, 0.1651], ["Si", 0.8333, 0.0, 0.1651], ["Si", 0.6667, 0.1667, 0.1651], ["Si", 0.8333, 0.5, 0.1651], ["Si", 0.0, 0.8333, 0.1651], ["Si", 0.0, 0.3333, 0.1651], ["C", 1.0, 0.5, 0.1788], ["C", 0.1667, 0.8333, 0.1788], ["C", 0.0, 0.0, 0.1788], ["C", 0.1667, 0.3333, 0.1788], ["C", 0.3333, 0.6667, 0.1788], ["C", 0.3333, 0.1667, 0.1788], ["C", 0.5, 0.5, 0.1788], ["C", 0.6667, 0.8333, 0.1788], ["C", 0.5, 1.0, 0.1788], ["C", 0.6667, 0.3333, 0.1788], ["C", 0.8333, 0.6667, 0.1788], ["C", 0.8333, 0.1667, 0.1788], ["Si", 1.0, 0.5, 0.2201], ["Si", 0.1667, 0.8333, 0.2201], ["Si", 0.0, 0.0, 0.2201], ["Si", 0.1667, 0.3333, 0.2201], ["Si", 0.3333, 0.6667, 0.2201], ["Si", 0.3333, 0.1667, 0.2201], ["Si", 0.5, 0.5, 0.2201], ["Si", 0.6667, 0.8333, 0.2201], ["Si", 0.5, 1.0, 0.2201], ["Si", 0.6667, 0.3333, 0.2201], ["Si", 0.8333, 0.6667, 0.2201], ["Si", 0.8333, 0.1667, 0.2201], ["C", 0.1667, 0.6667, 0.2339], ["C", 0.3333, 0.0, 0.2339], ["C", 0.1667, 0.1667, 0.2339], ["C", 0.3333, 0.5, 0.2339], ["C", 0.5, 0.8333, 0.2339], ["C", 0.5, 0.3333, 0.2339], ["C", 0.6667, 0.6667, 0.2339], ["C", 0.8333, 0.0, 0.2339], ["C", 0.6667, 0.1667, 0.2339], ["C", 0.8333, 0.5, 0.2339], ["C", 0.0, 0.8333, 0.2339], ["C", 0.0, 0.3333, 0.2339], ["H", 0.1667, 0.6667, 0.2573], ["H", 0.3333, 0.0, 0.2573], ["H", 0.1667, 0.1667, 0.2573], ["H", 0.3333, 0.5, 0.2573], ["H", 0.5, 0.8333, 0.2573], ["H", 0.5, 0.3333, 0.2573], ["H", 0.6667, 0.6667, 0.2573], ["H", 0.8333, 0.0, 0.2573], ["H", 0.6667, 0.1667, 0.2573], ["H", 0.8333, 0.5, 0.2573], ["H", 0.0, 0.8333, 0.2573], ["H", 0.0, 0.3333, 0.2573], ["Be", 0.1079, 0.9974, 0.8523], ["O", 0.8223, 0.6751, 0.9659], ["Sr", 0.1111, 0.5392, 0.7725], ["O", 0.7178, 0.0624, 0.7892], ["Be", 0.5683, 0.4202, 0.8074], ["Be", 0.6037, 0.1678, 0.6493], ["O", 0.9248, 0.0124, 0.8066], ["O", 0.3209, 0.3177, 0.7317], ["Be", 0.8396, 0.0254, 0.7824], ["O", 0.858, 0.3302, 0.9179], ["Be", 0.0698, 0.192, 0.8885], ["O", 0.5518, 0.2055, 0.9175], ["Be", 0.8286, 0.8279, 0.951], ["O", 0.0055, 0.0346, 0.8715], ["O", 0.0229, 0.7366, 0.7031], ["O", 0.697, 0.0692, 0.8947], ["Sr", 0.9859, 0.8693, 0.6663], ["O", 0.6824, 0.7244, 0.6815], ["Sr", 0.3727, 0.114, 0.7152], ["O", 0.9995, 0.9993, 0.9647], ["Be", 0.6208, 0.1612, 0.8911], ["Be", 0.929, 0.6857, 0.7746], ["Be", 0.8506, 0.4802, 0.8166], ["Be", 0.1625, 0.389, 0.8642], ["Be", 0.4597, 0.6051, 0.7087], ["Sr", 0.3316, 0.4774, 0.931], ["Sr", 0.4, 0.9821, 0.8399], ["O", 0.8627, 0.1856, 0.9646], ["O", 0.3323, 0.1431, 0.9621], ["O", 0.9894, 0.4865, 0.9648], ["O", 0.6248, 0.3093, 0.7271], ["O", 0.447, 0.4366, 0.8209], ["O", 0.1618, 0.8325, 0.6379], ["O", 0.0232, 0.4931, 0.7182], ["O", 0.5075, 0.5099, 0.6349], ["Be", 0.7159, 0.4135, 0.7528], ["O", 0.4755, 0.7617, 0.7059], ["O", 0.1907, 0.7102, 0.845], ["Be", 0.2294, 0.9251, 0.7734], ["O", 0.3422, 0.2033, 0.6336], ["Be", 0.444, 0.8576, 0.7303], ["O", 0.4867, 0.8298, 0.7635], ["O", 0.3379, 0.6393, 0.6356], ["O", 0.9951, 0.2977, 0.8744], ["O", 0.1278, 0.9748, 0.917], ["Sr", 0.471, 0.357, 0.8719], ["Be", 0.8452, 0.1697, 0.9082], ["O", 0.6989, 0.8431, 0.964], ["O", 0.3446, 0.4923, 0.6847], ["Sr", 0.8267, 0.102, 0.8431], ["Sr", 0.7987, 0.753, 0.7305], ["Be", 0.9865, 0.4123, 0.8942], ["O", 0.8328, 0.7507, 0.7862], ["O", 0.2635, 0.065, 0.8653], ["O", 0.1844, 0.1905, 0.6816], ["O", 0.2308, 0.3267, 0.8852], ["O", 0.9663, 0.4975, 0.6374], ["Be", 0.4882, 0.3377, 0.649], ["O", 0.262, 0.8295, 0.7944], ["Sr", 0.0127, 0.6844, 0.9294], ["Be", 0.6928, 0.9898, 0.6463], ["O", 0.1422, 0.2977, 0.9639], ["Be", 0.9189, 0.5626, 0.7124], ["O", 0.7977, 0.3102, 0.7611], ["O", 0.6042, 0.2096, 0.861], ["O", 0.6801, 0.3626, 0.9634], ["Be", 0.9411, 0.8776, 0.8064], ["O", 0.5358, 0.5808, 0.7361], ["Be", 0.6747, 0.0901, 0.6983], ["Be", 0.3262, 0.3341, 0.695], ["Be", 0.4707, 0.4238, 0.7463], ["O", 0.2917, 0.8462, 0.7232], ["O", 0.5282, 0.5027, 0.9642], ["Be", 0.6769, 0.5202, 0.9531], ["O", 0.2689, 0.4338, 0.7793], ["O", 0.8166, 0.1478, 0.6342], ["O", 0.7108, 0.5118, 0.919], ["Be", 0.1912, 0.7105, 0.8788], ["Be", 0.0004, 0.1546, 0.9518], ["O", 0.8328, 0.2041, 0.714], ["Be", 0.8402, 0.5173, 0.6532], ["Be", 0.3972, 0.8128, 0.7913], ["O", 0.6332, 0.3181, 0.6337], ["O", 0.3462, 0.673, 0.9613], ["O", 0.8055, 0.6454, 0.636], ["O", 0.485, 0.3377, 0.6822], ["Be", 0.639, 0.9792, 0.7592], ["O", 0.4263, 0.7458, 0.8183], ["O", 0.0417, 0.2747, 0.7448], ["Be", 0.2355, 0.9742, 0.8936], ["Be", 0.6173, 0.8232, 0.6881], ["Be", 0.4732, 0.2047, 0.7804], ["O", 0.1019, 0.5674, 0.8953], ["O", 0.5048, 0.0248, 0.9628], ["Be", 0.9023, 0.3384, 0.9508], ["Be", 0.9384, 0.3438, 0.7328], ["Be", 0.7365, 0.2211, 0.7918], ["O", 0.5475, 0.6317, 0.9025], ["O", 0.9782, 0.6164, 0.8026], ["Be", 0.348, 0.5051, 0.65], ["O", 0.1588, 0.8591, 0.9653], ["Sr", 0.5718, 0.6741, 0.7888], ["Be", 0.9015, 0.1351, 0.7351], ["Be", 0.1913, 0.1895, 0.648], ["O", 0.079, 0.8222, 0.7581], ["O", 0.6985, 0.453, 0.8268], ["O", 0.569, 0.1889, 0.8035], ["Be", 0.2844, 0.6437, 0.8343], ["O", 0.3353, 0.0855, 0.768], ["Sr", 0.0027, 0.3009, 0.6723], ["O", 0.9675, 0.129, 0.918], ["O", 0.6167, 0.1809, 0.6814], ["Be", 0.6909, 0.2125, 0.7355], ["O", 0.8406, 0.8117, 0.9167], ["O", 0.226, 0.4771, 0.8358], ["O", 0.0642, 0.8794, 0.8269], ["O", 0.0399, 0.0563, 0.633], ["O", 0.5553, 0.3859, 0.7729], ["O", 0.2015, 0.3489, 0.6346], ["Be", 0.9759, 0.9646, 0.9046], ["Be", 0.6892, 0.3549, 0.9272], ["O", 0.697, 0.9814, 0.6796], ["Be", 0.1101, 0.7553, 0.8197], ["O", 0.8098, 0.9853, 0.7486], ["Be", 0.1308, 0.7964, 0.7287], ["Be", 0.3062, 0.4326, 0.8118], ["O", 0.5882, 0.0394, 0.7312], ["Be", 0.6953, 0.6572, 0.9093], ["Sr", 0.5339, 0.8522, 0.9258], ["Be", 0.4712, 0.1342, 0.9471], ["Be", 0.6644, 0.6764, 0.6495], ["Be", 0.6395, 0.3441, 0.6931], ["Be", 0.2088, 0.3308, 0.7524], ["O", 0.7993, 0.4831, 0.6851], ["Sr", 0.2296, 0.7033, 0.6777], ["O", 0.6787, 0.8336, 0.6326], ["O", 0.2807, 0.8563, 0.8946], ["O", 0.539, 0.0135, 0.6344], ["O", 0.8463, 0.5682, 0.7467], ["Be", 0.1665, 0.9977, 0.9502], ["O", 0.8306, 0.3225, 0.8189], ["Be", 0.6684, 0.2865, 0.8313]]}, "structure_after_r2scan": {"lattice_angstrom": [[9.228, 5.328, 0.0], [-9.228, 5.328, 0.0], [0.0, 0.0, 45.748]], "sites_fractional": [["Si", 0.994, 0.4998, 0.6014], ["Si", 0.1672, 0.8332, 0.6025], ["Si", 0.0062, 0.0109, 0.5984], ["Si", 0.1729, 0.3363, 0.5982], ["Si", 0.3331, 0.6618, 0.6004], ["Si", 0.3345, 0.1704, 0.5978], ["Si", 0.5005, 0.5014, 0.5973], ["Si", 0.6686, 0.8325, 0.5973], ["Si", 0.5034, 0.9993, 0.5991], ["Si", 0.6606, 0.3298, 0.5974], ["Si", 0.8293, 0.6642, 0.5994], ["Si", 0.8303, 0.163, 0.5985], ["C", 0.1653, 0.6652, 0.5875], ["C", 0.3344, 0.0002, 0.587], ["C", 0.1704, 0.1708, 0.5834], ["C", 0.3353, 0.5011, 0.5842], ["C", 0.4989, 0.8311, 0.5857], ["C", 0.4997, 0.3354, 0.5839], ["C", 0.667, 0.6662, 0.5845], ["C", 0.8347, 0.0004, 0.5845], ["C", 0.6667, 0.167, 0.5844], ["C", 0.8303, 0.4988, 0.5857], ["C", 0.9994, 0.8346, 0.5875], ["C", 0.0005, 0.3342, 0.5874], ["Si", 0.1663, 0.6663, 0.5452], ["Si", 0.3332, 0.9995, 0.5448], ["Si", 0.1674, 0.1675, 0.5432], ["Si", 0.3336, 0.5001, 0.5435], ["Si", 0.4991, 0.8326, 0.5442], ["Si", 0.4997, 0.3337, 0.5433], ["Si", 0.6669, 0.6665, 0.5435], ["Si", 0.8337, 0.0001, 0.5437], ["Si", 0.6666, 0.1666, 0.5436], ["Si", 0.833, 0.4999, 0.5442], ["Si", 0.9999, 0.8334, 0.545], ["Si", 0.0001, 0.3338, 0.5448], ["C", 0.1667, 0.5, 0.5303], ["C", 0.3333, 0.8333, 0.5303], ["C", 0.1667, 1.0, 0.5303], ["C", 0.3333, 0.3333, 0.5303], ["C", 0.5, 0.6667, 0.5303], ["C", 0.5, 0.1667, 0.5303], ["C", 0.6667, 0.5, 0.5303], ["C", 0.8333, 0.8333, 0.5303], ["C", 0.6667, 1.0, 0.5303], ["C", 0.8333, 0.3333, 0.5303], ["C", 0.0, 0.6667, 0.5303], ["C", 0.0, 0.1667, 0.5303], ["Si", 0.1667, 0.5, 0.489], ["Si", 0.3333, 0.8333, 0.489], ["Si", 0.1667, 1.0, 0.489], ["Si", 0.3333, 0.3333, 0.489], ["Si", 0.5, 0.6667, 0.489], ["Si", 0.5, 0.1667, 0.489], ["Si", 0.6667, 0.5, 0.489], ["Si", 0.8333, 0.8333, 0.489], ["Si", 0.6667, 1.0, 0.489], ["Si", 0.8333, 0.3333, 0.489], ["Si", 0.0, 0.6667, 0.489], ["Si", 0.0, 0.1667, 0.489], ["C", 0.1667, 0.6667, 0.4752], ["C", 0.3333, 0.0, 0.4752], ["C", 0.1667, 0.1667, 0.4752], ["C", 0.3333, 0.5, 0.4752], ["C", 0.5, 0.8333, 0.4752], ["C", 0.5, 0.3333, 0.4752], ["C", 0.6667, 0.6667, 0.4752], ["C", 0.8333, 0.0, 0.4752], ["C", 0.6667, 0.1667, 0.4752], ["C", 0.8333, 0.5, 0.4752], ["C", 0.0, 0.8333, 0.4752], ["C", 0.0, 0.3333, 0.4752], ["Si", 0.1667, 0.6667, 0.4339], ["Si", 0.3333, 0.0, 0.4339], ["Si", 0.1667, 0.1667, 0.4339], ["Si", 0.3333, 0.5, 0.4339], ["Si", 0.5, 0.8333, 0.4339], ["Si", 0.5, 0.3333, 0.4339], ["Si", 0.6667, 0.6667, 0.4339], ["Si", 0.8333, 0.0, 0.4339], ["Si", 0.6667, 0.1667, 0.4339], ["Si", 0.8333, 0.5, 0.4339], ["Si", 0.0, 0.8333, 0.4339], ["Si", 0.0, 0.3333, 0.4339], ["C", 1.0, 0.5, 0.4203], ["C", 0.1667, 0.8333, 0.4203], ["C", 0.0, 0.0, 0.4203], ["C", 0.1667, 0.3333, 0.4203], ["C", 0.3333, 0.6667, 0.4203], ["C", 0.3333, 0.1667, 0.4203], ["C", 0.5, 0.5, 0.4203], ["C", 0.6667, 0.8333, 0.4203], ["C", 0.5, 1.0, 0.4203], ["C", 0.6667, 0.3333, 0.4203], ["C", 0.8333, 0.6667, 0.4203], ["C", 0.8333, 0.1667, 0.4203], ["Si", 1.0, 0.5, 0.3789], ["Si", 0.1667, 0.8333, 0.3789], ["Si", 0.0, 0.0, 0.3789], ["Si", 0.1667, 0.3333, 0.3789], ["Si", 0.3333, 0.6667, 0.3789], ["Si", 0.3333, 0.1667, 0.3789], ["Si", 0.5, 0.5, 0.3789], ["Si", 0.6667, 0.8333, 0.3789], ["Si", 0.5, 1.0, 0.3789], ["Si", 0.6667, 0.3333, 0.3789], ["Si", 0.8333, 0.6667, 0.3789], ["Si", 0.8333, 0.1667, 0.3789], ["C", 0.1667, 0.6667, 0.3651], ["C", 0.3333, 0.0, 0.3651], ["C", 0.1667, 0.1667, 0.3651], ["C", 0.3333, 0.5, 0.3651], ["C", 0.5, 0.8333, 0.3651], ["C", 0.5, 0.3333, 0.3651], ["C", 0.6667, 0.6667, 0.3651], ["C", 0.8333, 0.0, 0.3651], ["C", 0.6667, 0.1667, 0.3651], ["C", 0.8333, 0.5, 0.3651], ["C", 0.0, 0.8333, 0.3651], ["C", 0.0, 0.3333, 0.3651], ["H", 0.1667, 0.6667, 0.3417], ["H", 0.3333, 0.0, 0.3417], ["H", 0.1667, 0.1667, 0.3417], ["H", 0.3333, 0.5, 0.3417], ["H", 0.5, 0.8333, 0.3417], ["H", 0.5, 0.3333, 0.3417], ["H", 0.6667, 0.6667, 0.3417], ["H", 0.8333, 0.0, 0.3417], ["H", 0.6667, 0.1667, 0.3417], ["H", 0.8333, 0.5, 0.3417], ["H", 0.0, 0.8333, 0.3417], ["H", 0.0, 0.3333, 0.3417], ["Si", 0.9994, 0.4987, 0.0006], ["Si", 0.1651, 0.8346, 0.0003], ["Si", 0.9992, 0.9983, 0.002], ["Si", 0.1625, 0.3271, 0.9995], ["Si", 0.3331, 0.6663, 0.9971], ["Si", 0.3318, 0.1615, 0.9993], ["Si", 0.5001, 0.5, 0.9998], ["Si", 0.6692, 0.8338, 0.9998], ["Si", 0.4986, 0.0012, 0.999], ["Si", 0.6675, 0.3377, 1.0], ["Si", 0.8313, 0.6683, 0.0023], ["Si", 0.836, 0.1677, 0.0009], ["C", 0.1668, 0.6671, 0.0125], ["C", 0.3333, 0.9987, 0.0142], ["C", 0.1677, 0.1643, 0.0138], ["C", 0.3309, 0.4976, 0.012], ["C", 0.5008, 0.8343, 0.012], ["C", 0.4977, 0.3307, 0.0131], ["C", 0.6643, 0.6665, 0.0148], ["C", 0.8338, 0.001, 0.0143], ["C", 0.6678, 0.1689, 0.0124], ["C", 0.8335, 0.5015, 0.0141], ["C", 0.9984, 0.8327, 0.0149], ["C", 0.0008, 0.3335, 0.0146], ["Si", 0.1671, 0.6668, 0.0544], ["Si", 0.3334, 0.9997, 0.055], ["Si", 0.1674, 0.1664, 0.0551], ["Si", 0.3326, 0.4995, 0.0541], ["Si", 0.4998, 0.8333, 0.0541], ["Si", 0.4991, 0.3323, 0.0547], ["Si", 0.6658, 0.6666, 0.0554], ["Si", 0.8333, 0.0002, 0.0553], ["Si", 0.6668, 0.1672, 0.0546], ["Si", 0.8332, 0.5001, 0.0553], ["Si", 0.9996, 0.8331, 0.0556], ["Si", 0.0005, 0.3336, 0.0553], ["C", 0.1667, 0.5, 0.0687], ["C", 0.3333, 0.8333, 0.0687], ["C", 0.1667, 1.0, 0.0687], ["C", 0.3333, 0.3333, 0.0687], ["C", 0.5, 0.6667, 0.0687], ["C", 0.5, 0.1667, 0.0687], ["C", 0.6667, 0.5, 0.0687], ["C", 0.8333, 0.8333, 0.0687], ["C", 0.6667, 1.0, 0.0687], ["C", 0.8333, 0.3333, 0.0687], ["C", 0.0, 0.6667, 0.0687], ["C", 0.0, 0.1667, 0.0687], ["Si", 0.1667, 0.5, 0.1101], ["Si", 0.3333, 0.8333, 0.1101], ["Si", 0.1667, 1.0, 0.1101], ["Si", 0.3333, 0.3333, 0.1101], ["Si", 0.5, 0.6667, 0.1101], ["Si", 0.5, 0.1667, 0.1101], ["Si", 0.6667, 0.5, 0.1101], ["Si", 0.8333, 0.8333, 0.1101], ["Si", 0.6667, 1.0, 0.1101], ["Si", 0.8333, 0.3333, 0.1101], ["Si", 0.0, 0.6667, 0.1101], ["Si", 0.0, 0.1667, 0.1101], ["C", 0.1667, 0.6667, 0.1239], ["C", 0.3333, 0.0, 0.1239], ["C", 0.1667, 0.1667, 0.1239], ["C", 0.3333, 0.5, 0.1239], ["C", 0.5, 0.8333, 0.1239], ["C", 0.5, 0.3333, 0.1239], ["C", 0.6667, 0.6667, 0.1239], ["C", 0.8333, 0.0, 0.1239], ["C", 0.6667, 0.1667, 0.1239], ["C", 0.8333, 0.5, 0.1239], ["C", 0.0, 0.8333, 0.1239], ["C", 0.0, 0.3333, 0.1239], ["Si", 0.1667, 0.6667, 0.1651], ["Si", 0.3333, 0.0, 0.1651], ["Si", 0.1667, 0.1667, 0.1651], ["Si", 0.3333, 0.5, 0.1651], ["Si", 0.5, 0.8333, 0.1651], ["Si", 0.5, 0.3333, 0.1651], ["Si", 0.6667, 0.6667, 0.1651], ["Si", 0.8333, 0.0, 0.1651], ["Si", 0.6667, 0.1667, 0.1651], ["Si", 0.8333, 0.5, 0.1651], ["Si", 0.0, 0.8333, 0.1651], ["Si", 0.0, 0.3333, 0.1651], ["C", 1.0, 0.5, 0.1788], ["C", 0.1667, 0.8333, 0.1788], ["C", 0.0, 0.0, 0.1788], ["C", 0.1667, 0.3333, 0.1788], ["C", 0.3333, 0.6667, 0.1788], ["C", 0.3333, 0.1667, 0.1788], ["C", 0.5, 0.5, 0.1788], ["C", 0.6667, 0.8333, 0.1788], ["C", 0.5, 1.0, 0.1788], ["C", 0.6667, 0.3333, 0.1788], ["C", 0.8333, 0.6667, 0.1788], ["C", 0.8333, 0.1667, 0.1788], ["Si", 1.0, 0.5, 0.2201], ["Si", 0.1667, 0.8333, 0.2201], ["Si", 0.0, 0.0, 0.2201], ["Si", 0.1667, 0.3333, 0.2201], ["Si", 0.3333, 0.6667, 0.2201], ["Si", 0.3333, 0.1667, 0.2201], ["Si", 0.5, 0.5, 0.2201], ["Si", 0.6667, 0.8333, 0.2201], ["Si", 0.5, 1.0, 0.2201], ["Si", 0.6667, 0.3333, 0.2201], ["Si", 0.8333, 0.6667, 0.2201], ["Si", 0.8333, 0.1667, 0.2201], ["C", 0.1667, 0.6667, 0.2339], ["C", 0.3333, 0.0, 0.2339], ["C", 0.1667, 0.1667, 0.2339], ["C", 0.3333, 0.5, 0.2339], ["C", 0.5, 0.8333, 0.2339], ["C", 0.5, 0.3333, 0.2339], ["C", 0.6667, 0.6667, 0.2339], ["C", 0.8333, 0.0, 0.2339], ["C", 0.6667, 0.1667, 0.2339], ["C", 0.8333, 0.5, 0.2339], ["C", 0.0, 0.8333, 0.2339], ["C", 0.0, 0.3333, 0.2339], ["H", 0.1667, 0.6667, 0.2573], ["H", 0.3333, 0.0, 0.2573], ["H", 0.1667, 0.1667, 0.2573], ["H", 0.3333, 0.5, 0.2573], ["H", 0.5, 0.8333, 0.2573], ["H", 0.5, 0.3333, 0.2573], ["H", 0.6667, 0.6667, 0.2573], ["H", 0.8333, 0.0, 0.2573], ["H", 0.6667, 0.1667, 0.2573], ["H", 0.8333, 0.5, 0.2573], ["H", 0.0, 0.8333, 0.2573], ["H", 0.0, 0.3333, 0.2573], ["Be", 0.0908, 0.9798, 0.8522], ["O", 0.818, 0.6726, 0.9658], ["Sr", 0.0412, 0.434, 0.7853], ["O", 0.6975, 0.0441, 0.7885], ["Be", 0.5668, 0.4188, 0.8082], ["Be", 0.6047, 0.165, 0.6494], ["O", 0.8865, 0.979, 0.8087], ["O", 0.3279, 0.3127, 0.7309], ["Be", 0.8218, 0.0055, 0.782], ["O", 0.8707, 0.3172, 0.9178], ["Be", 0.0604, 0.1814, 0.8872], ["O", 0.5372, 0.1976, 0.9186], ["Be", 0.8192, 0.8201, 0.9509], ["O", 0.9928, 0.0212, 0.8717], ["O", 0.0129, 0.7325, 0.7033], ["O", 0.6863, 0.0568, 0.8987], ["Sr", 0.9923, 0.8672, 0.6651], ["O", 0.6433, 0.6995, 0.6825], ["Sr", 0.3763, 0.1074, 0.7153], ["O", 0.999, 0.9969, 0.965], ["Be", 0.6138, 0.1509, 0.8937], ["Be", 0.9235, 0.6696, 0.7742], ["Be", 0.8361, 0.4678, 0.8188], ["Be", 0.1569, 0.3739, 0.8624], ["Be", 0.4805, 0.602, 0.7047], ["Sr", 0.3162, 0.4723, 0.9297], ["Sr", 0.3882, 0.9642, 0.8411], ["O", 0.8604, 0.1799, 0.9646], ["O", 0.3234, 0.1364, 0.9625], ["O", 0.9842, 0.482, 0.9649], ["O", 0.6258, 0.3108, 0.7269], ["O", 0.445, 0.4337, 0.8218], ["O", 0.1631, 0.8299, 0.6378], ["O", 0.0284, 0.4928, 0.71], ["O", 0.5055, 0.5065, 0.6346], ["Be", 0.7145, 0.4072, 0.7537], ["O", 0.463, 0.7514, 0.7065], ["O", 0.1756, 0.6917, 0.8456], ["Be", 0.2169, 0.9201, 0.7742], ["O", 0.3396, 0.199, 0.6333], ["Be", 0.4153, 0.8283, 0.7298], ["O", 0.4588, 0.8222, 0.7633], ["O", 0.3352, 0.6344, 0.6356], ["O", 0.9928, 0.2839, 0.8717], ["O", 0.1169, 0.9643, 0.9172], ["Sr", 0.4607, 0.3422, 0.8714], ["Be", 0.8337, 0.1522, 0.9128], ["O", 0.6946, 0.8403, 0.9644], ["O", 0.3458, 0.4838, 0.6838], ["Sr", 0.8026, 0.0754, 0.8461], ["Sr", 0.8057, 0.7528, 0.731], ["Be", 0.9883, 0.3942, 0.8935], ["O", 0.8168, 0.7259, 0.786], ["O", 0.2482, 0.0475, 0.8649], ["O", 0.1824, 0.1832, 0.6812], ["O", 0.2251, 0.314, 0.8841], ["O", 0.9626, 0.4929, 0.6372], ["Be", 0.4863, 0.3306, 0.6486], ["O", 0.2454, 0.828, 0.797], ["Sr", 0.0104, 0.6741, 0.9292], ["Be", 0.686, 0.9829, 0.6467], ["O", 0.1393, 0.2951, 0.9641], ["Be", 0.9149, 0.5569, 0.7104], ["O", 0.7736, 0.2975, 0.7652], ["O", 0.5965, 0.1896, 0.8628], ["O", 0.6726, 0.3649, 0.9639], ["Be", 0.9157, 0.8515, 0.8074], ["O", 0.5423, 0.5748, 0.7352], ["Be", 0.6755, 0.0882, 0.6993], ["Be", 0.3261, 0.3275, 0.6943], ["Be", 0.48, 0.4173, 0.7448], ["O", 0.2806, 0.8412, 0.7218], ["O", 0.5202, 0.5036, 0.9644], ["Be", 0.6702, 0.5249, 0.9539], ["O", 0.2679, 0.4228, 0.7792], ["O", 0.8092, 0.1395, 0.6339], ["O", 0.6901, 0.5058, 0.9193], ["Be", 0.1835, 0.6926, 0.8792], ["Be", 0.0005, 0.1491, 0.952], ["O", 0.8377, 0.2063, 0.715], ["Be", 0.8365, 0.516, 0.6525], ["Be", 0.3658, 0.7929, 0.7911], ["O", 0.6303, 0.313, 0.6336], ["O", 0.3367, 0.6654, 0.962], ["O", 0.8033, 0.6433, 0.6361], ["O", 0.4833, 0.3296, 0.6816], ["Be", 0.5945, 0.9766, 0.7615], ["O", 0.4073, 0.7306, 0.8172], ["O", 0.0555, 0.2848, 0.7422], ["Be", 0.2205, 0.9597, 0.8935], ["Be", 0.6025, 0.8183, 0.6887], ["Be", 0.4652, 0.1978, 0.7817], ["O", 0.1075, 0.5499, 0.8963], ["O", 0.4964, 0.0175, 0.9633], ["Be", 0.9056, 0.3341, 0.9504], ["Be", 0.9766, 0.3524, 0.7244], ["Be", 0.7124, 0.2023, 0.7933], ["O", 0.5348, 0.6321, 0.9025], ["O", 0.9648, 0.5983, 0.8034], ["Be", 0.3458, 0.499, 0.6497], ["O", 0.1525, 0.8512, 0.9653], ["Sr", 0.5565, 0.6667, 0.786], ["Be", 0.9101, 0.1373, 0.7357], ["Be", 0.1903, 0.1852, 0.6477], ["O", 0.0695, 0.817, 0.7585], ["O", 0.686, 0.4362, 0.8297], ["O", 0.5523, 0.1734, 0.8061], ["Be", 0.2694, 0.6282, 0.8338], ["O", 0.3303, 0.0786, 0.7682], ["Sr", 0.9952, 0.2888, 0.6679], ["O", 0.9638, 0.1187, 0.9182], ["O", 0.6221, 0.1799, 0.6814], ["Be", 0.6969, 0.2165, 0.7362], ["O", 0.8285, 0.8044, 0.9168], ["O", 0.2121, 0.4608, 0.8336], ["O", 0.0402, 0.8577, 0.828], ["O", 0.0358, 0.0549, 0.633], ["O", 0.5529, 0.3789, 0.774], ["O", 0.2005, 0.3445, 0.6342], ["Be", 0.9659, 0.9572, 0.905], ["Be", 0.6508, 0.3502, 0.9296], ["O", 0.6936, 0.9759, 0.6804], ["Be", 0.0968, 0.7425, 0.8197], ["O", 0.8419, 0.9908, 0.7491], ["Be", 0.1207, 0.7891, 0.729], ["Be", 0.3058, 0.425, 0.8113], ["O", 0.5887, 0.0441, 0.7319], ["Be", 0.6812, 0.6539, 0.909], ["Sr", 0.5204, 0.84, 0.9277], ["Be", 0.4533, 0.1184, 0.9477], ["Be", 0.6495, 0.6679, 0.6497], ["Be", 0.6386, 0.3422, 0.6929], ["Be", 0.2208, 0.3339, 0.7505], ["O", 0.7929, 0.4823, 0.6842], ["Sr", 0.2195, 0.6888, 0.6775], ["O", 0.6761, 0.8289, 0.6332], ["O", 0.263, 0.8396, 0.8953], ["O", 0.5355, 0.0094, 0.6347], ["O", 0.8494, 0.5575, 0.7459], ["Be", 0.1536, 0.9881, 0.9506], ["O", 0.8192, 0.3069, 0.8204], ["Be", 0.6552, 0.2701, 0.8334]]}, "definitions": "The barrier for holes is the channel's valence edge less the insulator's, and that for electrons is the insulator's conduction edge less the channel's. By our own rule, the glass's valence edge passes over one filled level for every 20 anions, which in oxides usually puts it 0.2 to 0.7 eV under the highest, and with nitrogen can put it further. Its conduction edge passes over up to as many empty levels that are spread over fewer than ten atoms.", "run_times": ["r²SCAN and HSE06 on the channel's crystal (8 atoms): 8 s on 16 vCPUs (Intel Xeon).", "melt, quench and vibrations of the glass with PET-MAD, 6 runs (140 atoms): 1,829 to 1,855 s each on 4 vCPUs (Intel Xeon).", "r²SCAN relaxation of the glass in the DFT code, 6 runs (140 atoms): 88 to 543 s each on 16 vCPUs (AMD EPYC, Intel Xeon).", "levels of the glass in the DFT code, once with HSE06 and twice with dielectric-dependent PBE0, 6 runs (140 atoms): 239 to 446 s each on 16 vCPUs (AMD EPYC, Intel Xeon).", "melt and quench of the insulator on the channel with PET-MAD, 10 runs (310 atoms): 665 to 1,106 s each on 16 vCPUs (AMD EPYC, Intel Xeon).", "r²SCAN relaxation of the stack in the DFT code, 10 runs (406 atoms): 193 to 436 s each on 16 vCPUs (AMD EPYC, Intel Xeon)."]}